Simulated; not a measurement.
{"formula": "Pt3AgGa2", "space_group": "P4/mmm", "property": "relaxed structure and formation energy", "method": {"name": "r²SCAN", "program": "our DFT code", "known_error": "On alloys and other crystals with few anions or none in our tests, it missed measured formation enthalpies by 0.05 eV per atom and volumes by 1.5% on average. Its competing phases and elements may have used any of our builds. Put on one zero, their energies agreed within 0.13 meV per atom in nine of ten, but about one magnetic run in fifty ended in another state."}, "notes": ["A learned potential took the relaxation's first steps, and DFT finished it. No distortion of lower symmetry was looked for, except any that an order of spins or orbitals brings, so the crystal may be unstable against one.", "The values with spin–orbit coupling rest on a further run, with no atom moved. All the others leave it out. In our tests on six compounds, our DFT code and VASP differed by 0.01 eV per atom on average in the coupling's effect on the formation energy.", "The hull is built from a list of measured and predicted phases of these elements, in the same method. Most of those were relaxed by a learned potential and then loosely by DFT, which in a few left the potential's cell as it was.", "In our tests the cohesive energies of 22 transition metals missed by 0.4 eV per atom on average, and a compound carries its elements' errors in proportion.", "The states at the Fermi level are averaged over about 0.1 eV.", "A label such as Pt1 counts that element's sites, in the structure's order.", "The formation energy is relative to fcc Pt, fcc Ag and α-Ga.", "Our list of phases has no other structure of this formula, so none was compared."], "structure": {"cell": {"a": 2.874, "c": 11.048}, "sites": [["Pt", "1a", 0, 0, 0], ["Pt", "2g", 0, 0, 0.3099], ["Ag", "1d", 0.5, 0.5, 0.5], ["Ga", "2h", 0.5, 0.5, 0.1655]], "relaxed_in": "r²SCAN", "before_relaxation": {"source": "a calculated one from the Alexandria database", "space_group": "P4/mmm", "cell": {"a": 2.902, "c": 11.167}, "sites": [["Pt", "1a", 0, 0, 0], ["Pt", "2g", 0, 0, 0.3104], ["Ag", "1d", 0.5, 0.5, 0.5], ["Ga", "2h", 0.5, 0.5, 0.1652]]}}, "values": {"formation_energy_eV_per_atom": -0.453, "energy_above_hull_meV_per_atom": 73, "cohesive_energy_eV_per_atom": 4.72, "band_gap_eV": 0.0, "states_at_fermi_level_per_eV_per_atom": 0.32, "unenhanced_sommerfeld_coefficient_mJ_per_K2_per_mol_of_atoms": 0.77, "density_g_per_cm3": 15.15, "volume_Å3_per_atom": 15.21, "magnetic_order": "none", "formation_energy_with_spin_orbit_eV_per_atom": -0.42, "band_gap_with_spin_orbit_eV": 0.0, "states_at_fermi_level_with_spin_orbit_per_eV_per_atom": 0.32, "dimensions_of_bonding": 3, "is_polar": false, "nearest_neighbours_Å": {"Pt–Ga": 2.58, "Ag–Ag": 2.87}, "neighbours": {"Pt1": "8 Ga at 2.73 Å and 4 Pt at 2.87 Å [cuboctahedron]", "Pt2": "4 Ga at 2.58 Å, 4 Pt at 2.87 Å and 4 Ag at 2.92 Å [cuboctahedron]", "Ag": "4 Ag at 2.87 Å and 8 Pt at 2.92 Å [cuboctahedron]", "Ga": "8 Pt (4 at 2.58 and 4 at 2.73 Å) and 4 Ga at 2.87 Å [cuboctahedron]"}, "shortest_distances_of_other_pairs_Å": {"Ag–Ga": 3.7}, "lowest_mixture_of_other_formulas": [{"formula": "Pt3Ga2", "space_group": "P6_3/mmc", "share_of_atoms": 0.833, "formation_energy_eV_per_atom": -0.632, "structure_is_by_analogy": true}, {"formula": "Ag", "share_of_atoms": 0.167}], "energy_above_that_mixture_meV_per_atom": 73}, "notes_on_the_results": {"notes": ["No lower state came from starting with parallel spins."]}, "run_times": {"relaxation_and_ground_state": ["The learned potential PET-MAD, first guess at the structure, which DFT may not use (6 atoms): 11 s on 4 vCPUs (AMD EPYC).", "Our DFT code, r²SCAN single point, 5 runs (6 atoms): from 4 s (324 k-points, light settings) to 20 s (324 k-points, spin-polarised, light settings) on 4 vCPUs, summing to 42 s.", "Our DFT code, r²SCAN relaxation (6 atoms, 400 k-points, 6 steps): 24 s on 4 vCPUs (AMD EPYC).", "Our DFT code, r²SCAN relaxation (6 atoms, 972 k-points, 5 steps): 7 s on 16 vCPUs (AMD EPYC).", "Our DFT code, r²SCAN single point with band energies (6 atoms, 484 k-points, bands at 241 k-points): 19 s on 4 vCPUs (AMD EPYC).", "Our DFT code, r²SCAN single point with density of states (6 atoms, 200 k-points, 1,600-point k-mesh for the density of states): 11 s on 4 vCPUs (Intel Xeon).", "Our DFT code, r²SCAN+SOC single point with density of states (6 atoms, 200 k-points, 1,600-point k-mesh for the density of states): 13 s on 16 vCPUs (AMD EPYC).", "Together these used 12 vCPU-minutes."]}}